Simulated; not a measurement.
{"material": "amorphous SiO₂/largely crystalline HfO₂ with an oxide layer of 50% La and 50% Pm", "family": "dipole layers between amorphous silica and largely crystalline hafnia", "design": {"dopant": "La", "codopant": "Pm", "share": 50}, "added_cations_1e14_per_cm2": {"La": 3.63, "Pm": 3.63}, "method": "Learned potentials made this structure. NEP89 quenched the two films, and PET-MAD relaxed them, and then, with every mass set to 25 u, melted the middle of the stack at 5000 K, held it at 3200 K for 4.5 ps, cooled it to 1400 K in 9 ps and then to 100 K, and relaxed it. r²SCAN in our DFT code at 500 eV (PAW, Γ point, dipole correction) then relaxed it for up to 12 steps, towards 0.12 eV/Å. Atoms tagged 0 stayed where the potentials put them, and those tagged 2 moved as one body. The undoped stacks' and crystalline oxides' values were calculated beforehand in our DFT code, with the same PAW files. A threshold shift is the vacuum step of a blank, which is the same stack with a layer of HfO₂, less this stack's. The learned potential is poor for open 4f shells, so it melted La in place of Pm, and only the DFT relaxation tells the two apart. There Pm is trivalent, with its 4f electrons held in the core, so their levels are left out of the gap.", "check_against_measurements": "This method missed its check: for six elements, differences between mean shifts were 0.32 V off, where 0.25 was allowed and predicting no change gives 0.44. That supports a large change's direction, and not its size. The other quantities are unchecked. No measured shift was compared for Pm.", "limits": "There is no silicon channel, gate metal or fixed charge, and the layer was put at the interface by hand. The potentials have no explicit long-range electrostatics. PET-MAD's energies favour large dipoles more than r²SCAN's do, so it probably exaggerates differences between layers. The slab's free faces can set its gap. The melt's height is fixed by an assumed volume for each oxide, which the added thickness mostly repeats.", "note": "This is one small glass. Its step scatters from glass to glass by 0.6 to 1.2 V, depending on the layer, so only the mean of many is a prediction. A state's shares are as our DFT code divides it among the atoms, and another division would give other shares.", "caution": "Some of these results are doubtful; see the notes after them.", "zero_of_the_shifts": "The blank only adds HfO₂ to HfO₂, which should shift nothing, yet its vacuum step lies 0.26 ± 0.05 V from that of the stack with no layer, for an unknown cause. So the zero of these shifts is unsure by about that much, and those from the blank were mostly more negative than the measured ones.", "threshold_shift_of_all_cells_V": {"mean": -0.675, "standard_error": 0.064, "cells": 128, "mean_from_the_stack_with_no_layer": -0.411}, "r2SCAN": {"vacuum_step_hafnia_less_silica_eV": -1.228, "slab_gap_eV": 4.482, "highest_filled_state_shares": {"Si": 0.02, "O": 0.94, "Hf": 0.0, "Pm": 0.01, "La": 0.03}, "lowest_empty_state_shares": {"Si": 0.0, "O": 0.42, "Hf": 0.56, "Pm": 0.01, "La": 0.01}, "threshold_shift_V": -0.168, "largest_force_left_eV_per_angstrom": 0.332, "dopants": {"La": {"effective_coordination_number": 4.49, "oxygen_bond_angstrom": 2.365, "share_of_its_oxygens_on_Si": 0.53, "share_of_its_oxygens_on_Hf": 0.4}, "Pm": {"effective_coordination_number": 5.56, "oxygen_bond_angstrom": 2.354, "share_of_its_oxygens_on_Si": 0.54, "share_of_its_oxygens_on_Hf": 0.58}}, "Si_O_Si_bridges": 38, "oxygens_on_one_Si": 19, "O_O_bonds": 0}, "structure_from_the_learned_potentials": {"cell_angstrom": [10.5, 10.5, 29.0], "elements": "Si O O Si O O O O O O O O O O Si O O O O Si O Si O Si O O O Si O O Si O Si Si O O O O O Si O O Si Si Si Si Si O O O O O O Si Si O O O Si Si Si Si O O O O O O Si Si O O O O Hf O O Hf Hf O O Hf O O O O O Hf Hf O O Hf Hf O O Hf O O O O O Hf O O O Hf Hf Hf O O Hf O O O Hf O O O O O O O O Hf O Hf Hf Hf Hf O O O O O O O O Hf Hf Hf Hf O O O O O O O O Pm La O O O Pm Pm O La Pm O O O La La", "tags": "10011111001101001000000010101101100110010001010000011001001111001111100122122122222111111222112121112121222112121222112211221121211122121222111111111111111111111111", "positions_angstrom": [[6.139, 5.703, 9.571], [6.033, 1.217, 6.161], [3.886, 8.082, 8.477], [5.213, 4.536, 11.605], [1.857, 2.096, 12.334], [9.911, 6.649, 13.111], [10.194, 0.594, 9.496], [6.561, 4.164, 10.528], [4.447, 2.524, 7.888], [1.002, 2.716, 5.124], [4.004, 3.496, 11.559], [7.249, 0.084, 16.026], [8.086, 0.843, 7.847], [1.663, 7.984, 9.748], [3.244, 1.565, 8.417], [6.092, 9.52, 7.693], [0.296, 4.551, 13.99], [9.304, 9.105, 7.896], [6.905, 5.936, 5.89], [1.547, 9.244, 5.728], [5.449, 5.414, 8.14], [9.769, 4.477, 8.357], [0.288, 3.91, 7.257], [2.596, 6.413, 5.851], [6.051, 9.699, 12.437], [10.462, 9.365, 5.449], [8.097, 9.696, 10.245], [6.982, 0.121, 6.863], [2.029, 6.853, 12.113], [4.937, 5.87, 10.687], [2.14, 1.703, 5.739], [8.869, 4.724, 11.834], [6.665, 9.06, 16.222], [4.805, 9.402, 8.664], [7.857, 9.764, 5.795], [8.818, 3.516, 9.304], [1.173, 7.984, 14.909], [8.753, 5.523, 7.667], [1.642, 5.239, 5.253], [3.149, 2.116, 11.445], [5.622, 3.816, 5.988], [9.032, 7.354, 5.832], [8.516, 5.862, 6.103], [7.611, 9.471, 11.848], [4.952, 2.414, 6.337], [8.585, 0.945, 16.362], [9.152, 8.893, 6.26], [4.192, 6.049, 5.832], [2.104, 0.169, 5.187], [2.278, 7.878, 5.146], [9.487, 4.816, 5.242], [2.74, 1.908, 9.888], [8.635, 10.314, 12.772], [5.515, 5.344, 6.504], [2.284, 7.912, 8.228], [5.315, 9.658, 10.136], [2.138, 6.531, 7.406], [2.01, 1.713, 7.375], [8.922, 10.372, 8.908], [1.962, 8.288, 11.381], [9.386, 5.116, 13.414], [8.195, 3.582, 10.813], [3.814, 0.082, 8.255], [1.738, 9.137, 7.332], [0.024, 5.394, 9.454], [8.504, 2.559, 16.125], [7.386, 6.622, 9.697], [6.422, 8.776, 17.875], [4.695, 9.969, 11.586], [0.465, 4.179, 5.666], [3.65, 2.209, 5.39], [3.408, 9.0, 11.742], [7.347, 10.069, 23.809], [2.099, 3.058, 23.827], [7.582, 8.273, 19.74], [2.099, 10.062, 23.815], [4.543, 6.554, 23.876], [2.403, 8.304, 19.74], [5.972, 3.058, 22.335], [9.787, 3.061, 23.873], [7.347, 3.065, 23.803], [0.726, 10.063, 22.343], [9.788, 6.565, 23.867], [2.724, 1.7, 15.359], [9.923, 0.176, 15.823], [6.229, 1.266, 18.412], [1.048, 3.022, 20.059], [5.012, 2.998, 18.418], [7.615, 4.83, 19.728], [2.099, 6.565, 23.825], [4.543, 3.052, 23.871], [0.729, 3.064, 22.352], [2.416, 4.762, 19.641], [7.811, 7.915, 12.255], [10.112, 4.812, 22.057], [4.916, 10.157, 18.72], [2.135, 8.31, 21.863], [8.756, 10.069, 20.09], [6.288, 6.66, 20.027], [3.424, 6.554, 19.665], [7.384, 8.312, 21.858], [10.219, 6.617, 18.587], [10.11, 8.314, 22.051], [1.014, 5.074, 18.165], [2.138, 4.815, 21.87], [8.642, 8.313, 23.44], [3.391, 1.305, 23.448], [7.667, 1.367, 19.779], [0.955, 6.624, 20.224], [7.385, 4.82, 21.854], [2.348, 1.339, 19.75], [4.542, 10.055, 23.873], [9.002, 8.293, 18.206], [9.788, 10.063, 23.866], [8.638, 1.313, 23.437], [7.382, 1.313, 21.851], [8.864, 0.926, 18.006], [6.257, 3.093, 20.21], [10.111, 1.316, 22.053], [4.855, 1.306, 22.052], [6.35, 4.636, 18.187], [5.23, 8.745, 15.554], [4.861, 4.809, 22.06], [3.391, 8.304, 23.449], [5.96, 5.782, 15.822], [1.5, 6.298, 13.944], [8.639, 4.812, 23.44], [10.192, 9.933, 18.676], [5.973, 10.058, 22.341], [3.571, 3.005, 19.932], [3.725, 1.2, 18.072], [5.684, 3.091, 16.317], [2.135, 1.317, 21.863], [4.859, 8.306, 22.058], [0.988, 8.322, 18.23], [7.348, 6.564, 23.819], [0.97, 10.038, 20.243], [0.729, 6.563, 22.348], [5.978, 6.559, 22.346], [3.394, 4.806, 23.453], [7.296, 4.36, 16.274], [3.65, 4.488, 17.905], [3.506, 10.101, 20.157], [8.81, 5.119, 17.708], [0.672, 9.14, 11.848], [5.606, 4.782, 13.107], [7.701, 8.069, 15.46], [1.092, 0.931, 18.102], [3.122, 5.605, 14.763], [10.353, 1.062, 11.659], [9.593, 8.751, 14.258], [3.634, 8.728, 18.018], [4.253, 0.984, 11.852], [8.74, 3.094, 19.589], [10.349, 3.114, 17.846], [9.519, 7.025, 10.568], [8.162, 5.04, 14.462], [2.301, 10.392, 16.237], [4.788, 6.588, 17.714], [8.279, 2.191, 11.512], [8.809, 6.501, 20.012], [6.234, 9.919, 20.241], [3.952, 3.524, 14.86], [6.077, 7.015, 13.956]]}, "structure_after_r2SCAN": {"cell_angstrom": [10.5, 10.5, 29.0], "elements": "Si O O Si O O O O O O O O O O Si O O O O Si O Si O Si O O O Si O O Si O Si Si O O O O O Si O O Si Si Si Si Si O O O O O O Si Si O O O Si Si Si Si O O O O O O Si Si O O O O Hf O O Hf Hf O O Hf O O O O O Hf Hf O O Hf Hf O O Hf O O O O O Hf O O O Hf Hf Hf O O Hf O O O Hf O O O O O O O O Hf O Hf Hf Hf Hf O O O O O O O O Hf Hf Hf Hf O O O O O O O O Pm La O O O Pm Pm O La Pm O O O La La", "tags": "10011111001101001000000010101101100110010001010000011001001111001111100122122122222111111222112121112121222112121222112211221121211122121222111111111111111111111111", "positions_angstrom": [[6.164, 5.583, 9.578], [6.033, 1.217, 6.161], [3.886, 8.082, 8.477], [5.261, 4.307, 11.562], [1.804, 1.781, 12.269], [10.111, 6.486, 12.78], [10.226, 0.555, 9.482], [6.552, 3.972, 10.407], [4.447, 2.524, 7.888], [1.002, 2.716, 5.124], [3.89, 3.475, 11.651], [7.767, -0.295, 15.683], [8.086, 0.843, 7.847], [1.61, 8.052, 9.704], [3.244, 1.565, 8.417], [6.092, 9.52, 7.693], [0.635, 4.411, 13.608], [9.304, 9.105, 7.896], [6.905, 5.936, 5.89], [1.547, 9.244, 5.728], [5.449, 5.414, 8.14], [9.769, 4.477, 8.357], [0.288, 3.91, 7.257], [2.596, 6.413, 5.851], [6.073, 9.617, 12.416], [10.462, 9.365, 5.449], [8.119, 9.662, 10.228], [6.982, 0.121, 6.863], [2.252, 6.85, 11.887], [5.016, 5.726, 10.763], [2.14, 1.703, 5.739], [8.939, 4.578, 11.657], [6.911, 8.825, 15.904], [4.805, 9.402, 8.664], [7.857, 9.764, 5.795], [8.813, 3.438, 9.185], [1.384, 7.718, 14.677], [8.753, 5.523, 7.667], [1.642, 5.239, 5.253], [3.125, 2.028, 11.46], [5.622, 3.816, 5.988], [9.032, 7.354, 5.832], [8.516, 5.862, 6.103], [7.636, 9.384, 11.829], [4.952, 2.414, 6.337], [9.058, 0.618, 16.02], [9.152, 8.893, 6.26], [4.192, 6.049, 5.832], [2.104, 0.169, 5.187], [2.278, 7.878, 5.146], [9.487, 4.816, 5.242], [2.775, 1.915, 9.885], [8.675, 10.187, 12.77], [5.515, 5.344, 6.504], [2.284, 7.912, 8.228], [5.335, 9.613, 10.131], [2.138, 6.531, 7.406], [2.01, 1.713, 7.375], [8.93, 10.37, 8.902], [1.977, 8.315, 11.309], [9.67, 4.943, 13.127], [8.225, 3.434, 10.695], [3.814, 0.082, 8.255], [1.738, 9.137, 7.332], [0.019, 5.375, 9.456], [8.968, 2.229, 15.835], [7.412, 6.487, 9.723], [6.858, 8.34, 17.523], [4.735, 9.979, 11.568], [0.465, 4.179, 5.666], [3.65, 2.209, 5.39], [3.347, 9.149, 11.714], [7.799, 9.593, 23.416], [2.551, 2.582, 23.434], [8.073, 7.846, 19.336], [2.551, 9.587, 23.422], [4.994, 6.079, 23.483], [2.851, 7.801, 19.368], [6.423, 2.582, 21.942], [10.238, 2.586, 23.48], [7.798, 2.59, 23.41], [1.178, 9.588, 21.95], [10.24, 6.089, 23.474], [3.134, 1.563, 15.048], [10.395, -0.101, 15.437], [6.668, 0.784, 18.018], [1.475, 2.558, 19.682], [5.486, 2.515, 18.05], [8.115, 4.369, 19.371], [2.551, 6.089, 23.432], [4.994, 2.577, 23.478], [1.18, 2.588, 21.959], [2.837, 4.277, 19.238], [7.853, 7.814, 12.148], [10.564, 4.337, 21.664], [5.321, 9.666, 18.343], [2.587, 7.835, 21.47], [9.226, 9.587, 19.675], [6.743, 6.217, 19.632], [3.865, 6.012, 19.402], [7.835, 7.836, 21.465], [10.678, 6.152, 18.182], [10.562, 7.838, 21.658], [1.452, 4.573, 17.74], [2.59, 4.34, 21.477], [9.093, 7.837, 23.047], [3.843, 0.83, 23.055], [8.09, 0.874, 19.393], [1.396, 6.117, 19.822], [7.837, 4.345, 21.461], [2.782, 0.869, 19.349], [4.994, 9.58, 23.48], [9.46, 7.835, 17.769], [10.24, 9.587, 23.473], [9.09, 0.837, 23.044], [7.834, 0.838, 21.458], [9.331, 0.518, 17.657], [6.704, 2.598, 19.826], [10.562, 0.84, 21.66], [5.307, 0.83, 21.659], [6.806, 4.178, 17.884], [5.364, 8.92, 15.44], [5.312, 4.333, 21.667], [3.843, 7.829, 23.056], [6.206, 5.383, 15.604], [1.818, 6.137, 13.65], [9.09, 4.337, 23.047], [10.678, 9.478, 18.253], [6.424, 9.583, 21.948], [4.001, 2.544, 19.514], [4.162, 0.721, 17.689], [6.151, 2.672, 15.993], [2.587, 0.842, 21.47], [5.311, 7.831, 21.665], [1.449, 7.843, 17.863], [7.8, 6.088, 23.426], [1.417, 9.571, 19.837], [1.181, 6.088, 21.955], [6.429, 6.083, 21.953], [3.846, 4.33, 23.06], [7.705, 4.0, 15.953], [4.127, 4.057, 17.482], [3.936, 9.652, 19.783], [9.254, 4.66, 17.396], [0.637, 9.039, 11.854], [5.882, 4.424, 13.003], [7.687, 7.698, 15.054], [1.522, 0.529, 17.714], [3.63, 5.721, 14.278], [10.313, 0.88, 11.636], [9.729, 8.477, 14.068], [4.15, 8.097, 17.803], [4.376, 1.021, 11.802], [9.183, 2.621, 19.268], [10.721, 2.654, 17.613], [9.481, 7.0, 10.497], [8.573, 4.765, 14.285], [2.855, 10.147, 15.712], [5.358, 6.1, 17.669], [8.321, 2.046, 11.397], [9.268, 6.075, 19.626], [6.69, 9.476, 19.85], [4.307, 3.508, 14.892], [5.962, 6.736, 13.754]]}, "notes_on_the_results": {"known_limit": "Where our DFT code holds a lanthanide's 4f shell in the core, it uses pslibrary's PAW files with an added f projector. That projector was set by agreement with VASP, so a repeat in VASP isn't wholly independent. "}, "run_times": ["melt and quench of 2 cells with the learned potential PET-MAD, 64 runs (164 atoms): 2,078 to 4,706 s each on 4 vCPUs (AMD EPYC, Intel Xeon).", "r²SCAN relaxation in our DFT code, 128 runs (164 atoms): 149 to 1,070 s each on 16 vCPUs (AMD EPYC, Intel Xeon).", "HSE06 single point in our DFT code, 4 runs (164 atoms): 526 to 915 s each on 16 vCPUs (AMD EPYC, Intel Xeon)."]}